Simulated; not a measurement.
{"formula": "Sr2ZnGa4Al3", "space_group": "P-4m2", "property": "Bader charges", "method": {"name": "r²SCAN, with Bader's analysis of the density", "program": "our DFT code", "known_error": "In our tests on over 100 crystals, our DFT code's and VASP's mean charges of an element differed by 0.01 e in the median, and by about 0.3 e at most, in perchlorates, where our DFT code's match a calculation with all the electrons."}, "notes": ["Sites are numbered by element in the order of the structure's list, and are given only where an element's atoms differ by 0.05 e or more.", "A Bader charge is not an oxidation state: in a salt it's usually smaller, and in an alloy it also counts how the atoms share the space.", "Our own script averages the atoms' charges, and gives any maximum of the density on a bond between two like atoms of a non-metal or metalloid to those atoms.", "Electrons between the atoms, as in an electride, count as an atom's unless the density has a maximum there."], "structure": {"cell": {"a": 4.371, "c": 10.963}, "sites": [["Sr", "2g", 0, 0.5, 0.25], ["Zn", "1a", 0, 0, 0], ["Ga", "1c", 0.5, 0.5, 0.5], ["Ga", "1d", 0, 0, 0.5], ["Ga", "2g", 0, 0.5, 0.8663], ["Al", "1b", 0.5, 0.5, 0], ["Al", "2g", 0, 0.5, 0.6331]], "relaxed_in": "r²SCAN", "starting_structure": "a calculated one from the Alexandria database"}, "values": {"mean_charges_e": {"Sr": 1.34, "Zn": -0.15, "Ga": -1.35, "Al": 0.96}, "charges_of_unlike_sites_e": {"Ga1": -1.18, "Ga2": -1.17, "Ga3": -1.53, "Al1": 1.03, "Al2": 0.92}, "mean_basin_volumes_Å3": {"Sr": 19.2, "Zn": 19.0, "Ga": 27.4, "Al": 14.1}}, "ground_state": {"method": "r²SCAN", "program": "our DFT code", "energy_above_hull_meV_per_atom": 31, "magnetic_order": "none"}, "run_times": {"this_property": ["Our DFT code, r²SCAN single point with Bader charges (10 atoms, 384 k-points): 44 s on 4 vCPUs (AMD EPYC)."]}}